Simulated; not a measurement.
{"formula": "AlGeTe3", "space_group": "P-31m", "property": "lattice thermal conductivity", "of": {"temperature_K": 600}, "method": {"name": "the phonons' Boltzmann equation with three-phonon, four-phonon and isotope scattering, and wave-like tunnelling between branches, on forces from r²SCAN+rVV10", "program": "The DFT code, phono3py 4.13 and FourPhonon 1.3, with our own scripts for the force constants", "known_error": "In our test of r²SCAN+rVV10 near 300 K on 14 crystals of layers or chains, and none of molecules, it was typically a factor of 1.4 from the measured value, and mostly too high."}, "notes": ["The crystal is taken as perfectly ordered, and any mixing of its elements on one kind of site, as in a solid solution, would usually lower the conductivity, and greatly if their masses differ widely.", "The conductivity is a mean over directions, for the perfect lattice as it is at 0 K, whether or not that survives to this temperature.", "The force constants were fitted to the forces in 96 randomly displaced supercells, with Born charges found by perturbation theory with r²SCAN.", "Across weak bonds the value is the least sure: in three layered crystals, other random supercells moved it by 11 to 24%, and the ratio of the best direction to the worst by up to 37%.", "The strongest bonds set the cubic forces' share, which says little of a loosely held atom.", "The carriers' medians are weighted by the heat that each mode carries, and that of the free path needn't be the product of the other two. These medians follow whichever modes still carry the heat, so more scattering can raise them.", "The carriers' speed along a direction is only its part that way, and the figures that name no direction are of the mean.", "Branches are counted from the lowest at each wavevector.", "The phonons' mesh has 1,089 wavevectors, and a listed mode's share of the heat is that of all its equivalent wavevectors together. The modes nearest Γ also stand for the longer waves that the mesh misses, so their shares, and those of the lowest frequencies, depend on the mesh.", "Tunnelling between branches is in the conductivity, and is left out of the shares of the heat and of the medians.", "Wavevectors q are in the reciprocal axes of the conventional cell.", "The values leave out spin–orbit coupling.", "The remaining notes are on the crystal's structure and ground state.", "The gap in r²SCAN+rVV10 is typically 20 to 30% too narrow, by our tests.", "With spin–orbit coupling a gap in r²SCAN+rVV10 is usually too narrow, so it needn't be nearer the real one than the gap without."], "caution": "Some of these results are doubtful; see the notes after them.", "values": {"conductivity_W_per_m_K": 1.8, "conductivity_by_axis_W_per_m_K": {"a": 2.5, "b": 2.5, "c": 0.53}, "isotopically_pure_conductivity_W_per_m_K": 1.8, "conductivity_in_100_nm_grains_W_per_m_K": 1.4, "conductivity_by_axis_within_one_100_nm_grain_W_per_m_K": {"a": 1.9, "b": 1.9, "c": 0.34}, "frequency_below_which_heat_is_carried_in_100_nm_grains_cm-1": {"50%": 41, "90%": 78}, "percent_of_heat_by_the_lowest_three_branches_in_100_nm_grains": 75, "lattice_thermal_diffusivity_mm2_per_s": 1.3, "isochoric_heat_capacity_MJ_per_m3_K": 1.37, "heat_carriers": {"median_free_path_nm": 20, "median_speed_km_per_s": 2.0, "median_lifetime_ps": 9.0, "percent_of_heat_capacity_that_carries_half_the_heat": 1.5}, "heat_carriers_along_the_best_direction": {"median_speed_km_per_s": 1.8, "median_lifetime_ps": 8.6, "percent_of_heat_capacity_that_carries_half_the_heat": 0.94}, "heat_carriers_along_the_worst_direction": {"median_speed_km_per_s": 1.3, "median_lifetime_ps": 27, "percent_of_heat_capacity_that_carries_half_the_heat": 0.12}, "frequency_below_which_heat_is_carried_cm-1": {"50%": 37, "90%": 72}, "percent_of_heat_by_frequency_cm-1": {"0 to 20": 15, "20 to 30": 26, "30 to 40": 16, "40 to 50": 12, "50 to 60": 12, "60 to 70": 9, "70 to 80": 4, "80 to 90": 3, "over 90": 4}, "percent_of_heat_by_branch": {"1": 19, "2": 24, "3": 37, "4": 2, "5": 7, "6": 2, "7 to 30": 9}, "modes_that_carry_the_most_heat": [{"branch": 3, "at": "q = (1/11, 0, 1/9)", "equivalent_wavevectors": 12, "frequency_cm-1": 22, "speed_km_per_s": 3.9, "lifetime_ps": 27, "percent_of_heat": 6.0}, {"branch": 3, "at": "q = (1/11, 0, 0)", "equivalent_wavevectors": 6, "frequency_cm-1": 21, "speed_km_per_s": 4.1, "lifetime_ps": 33, "percent_of_heat": 4.4}, {"branch": 2, "at": "q = (1/11, 0, 1/9)", "equivalent_wavevectors": 12, "frequency_cm-1": 14, "speed_km_per_s": 2.4, "lifetime_ps": 32, "percent_of_heat": 2.7}, {"branch": 1, "at": "q = (1/11, 0, 1/9)", "equivalent_wavevectors": 12, "frequency_cm-1": 12, "speed_km_per_s": 1.8, "lifetime_ps": 54, "percent_of_heat": 2.6}, {"branch": 2, "at": "q = (1/11, 0, 0)", "equivalent_wavevectors": 6, "frequency_cm-1": 13, "speed_km_per_s": 2.5, "lifetime_ps": 38, "percent_of_heat": 1.9}, {"branch": 3, "at": "q = (0, 0, 1/9)", "equivalent_wavevectors": 2, "frequency_cm-1": 12, "speed_km_per_s": 2.2, "lifetime_ps": 100, "percent_of_heat": 1.5}, {"branch": 2, "at": "q = (1/11, 0, 1/3)", "equivalent_wavevectors": 12, "frequency_cm-1": 24, "speed_km_per_s": 2.9, "lifetime_ps": 17, "percent_of_heat": 1.5}, {"branch": 2, "at": "q = (1/11, 0, 4/9)", "equivalent_wavevectors": 12, "frequency_cm-1": 26, "speed_km_per_s": 3.1, "lifetime_ps": 14, "percent_of_heat": 1.5}], "heat_capacity_weighted_anharmonic_linewidth_percent_of_frequency": 5.8, "cubic_forces_at_classical_thermal_displacements_percent_of_harmonic": 26, "four_phonon_percent_of_heat_carrying_phonons_scattering": 10, "tunnelling_percent_of_conductivity": 9}, "structure": {"cell": {"a": 6.935, "c": 7.166}, "sites": [["Al", "2c", "1/3", "2/3", 0], ["Ge", "2e", 0, 0, 0.1662], ["Te", "6k", 0.3623, 0, 0.2469]], "relaxed_in": "r²SCAN+rVV10", "starting_structure": "a calculated one, made by putting other elements into a structure from the Materials Project or the Crystallography Open Database and relaxing it with the learned potential PET-OMat"}, "ground_state": {"method": "r²SCAN+rVV10", "program": "dft", "energy_above_hull_meV_per_atom": 0, "magnetic_order": "none"}, "notes_on_the_results": {"notes": ["The conductivity would be 12% higher without four-phonon scattering, and 3% lower in the relaxation-time approximation.", "Our own correction for the longest sound waves, which phono3py's mesh samples poorly, gives 8% of the conductivity.", "The grains' walls are taken to scatter every phonon. The conductivity in grains includes 0.17 W/(m K) of tunnelling, which was calculated again with the walls' scattering added to the modes' widths. The values by axis within one grain include tunnelling.", "Tunnelling isn't calculated again for the mean values without four-phonon scattering and with one isotope of each element, but is held at 0.17 W/(m K).", "By the fitted force constants, the lowest optical mode at Γ is 62 cm⁻¹, with 58% of its kinetic energy on Ge and 38% on Te; and the lowest mode of the waves that double the cell, at A, is 16 cm⁻¹, moving the atoms mostly perpendicular to c, with 79% of its kinetic energy on Te and 15% on Ge. Under 40 cm⁻¹ the fit can be off by tens of cm⁻¹, and can hide a weak instability. A mode can be low because its atoms are heavy, so these shares needn't show which atom is held most loosely.", "At 600 K its phonons are strongly damped. Heat then also shifts their frequencies, which is left out, and can change the value by a third or more.", "A separate calculation of its harmonic spectrum, by frozen waves, found no imaginary mode at its own wavevectors."]}, "run_times": {"this_property": ["Drawing of randomly displaced supercells: 2 s on 4 vCPUs (AMD EPYC).", "r²SCAN+rVV10 single point, 100 runs: from 7 s (30 atoms, 2×2×2 k-mesh) to 24 s (50 atoms, 9 k-points) on 16 vCPUs (AMD EPYC), summing to 24 min.", "r²SCAN DFPT permittivity and Born charges with their ground state (10 atoms, 96 k-points, 375-point k-mesh for the density and further k-points of its own for the field's response): 4.2 min on 4 vCPUs (Intel Xeon 6975P-C).", "phono3py and FourPhonon, phonon Boltzmann transport with three-phonon scattering and randomly sampled four-phonon processes, after a fit of force constants to given forces (10 atoms, 1,089 three-phonon q-points): 6.5 min on 16 vCPUs (Intel Xeon).", "Together these used 8.3 vCPU-hours."]}}